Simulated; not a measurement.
{"formula": "BaCaTi2N4", "space_group": "P4mm", "property": "lattice thermal conductivity", "of": {"temperature_K": 300}, "method": {"name": "harmonic phonons by finite displacements in r²SCAN", "program": "Our DFT code for the forces and phonopy 4.13 for the interpolation, with our own scripts for the force constants and sums", "known_error": "In our tests of r²SCAN, 11 of 136 crystals with a measured structure had an imaginary mode, and in 7 crystals whose lowest mode was at 20i to 73i cm⁻¹, VASP's lay within 9 cm⁻¹ of it."}, "structure": {"cell": {"a": 3.898, "c": 7.773}, "sites": [["Ba", "1a", 0, 0, 0], ["Ca", "1b", 0.5, 0.5, 0.3236], ["Ti", "1a", 0, 0, 0.5742], ["Ti", "1b", 0.5, 0.5, 0.744], ["N", "1a", 0, 0, 0.3398], ["N", "1b", 0.5, 0.5, 0.979], ["N", "2c", 0.5, 0, 0.6577]], "relaxed_in": "r²SCAN", "starting_structure": "a calculated one from the Open Quantum Materials Database"}, "values": {"conductivity_W_per_m_K": null}, "ground_state": {"method": "r²SCAN", "program": "our DFT code", "energy_above_hull_meV_per_atom": 49, "magnetic_order": "none"}, "notes_on_the_results": {"notes": ["No conductivity was calculated, since the Boltzmann equation needs every phonon to be real.", "There are imaginary modes at 1 of the 8 wavevectors that were calculated. The lowest calculated mode is 19i cm⁻¹ at Z. It has 33% of its kinetic energy on Ba, 24% on Ca, 23% on N and 21% on Ti, and moves the atoms mostly perpendicular to c. N moves furthest. So the crystal would probably distort at 0 K, unless zero-point motion prevents it. Heat can make such a structure stable, which harmonic phonons can't show.", "The remaining notes are on the crystal's structure and ground state.", "At its size, the gap in r²SCAN is typically 20 to 40% too narrow, by our tests, and can be under half the real one."]}, "run_times": {"this_property": ["Our DFT code, r²SCAN single point, 15 runs (8 atoms, 256 k-points): 18 to 34 s each on 4 vCPUs (Intel Xeon), summing to 7.9 min.", "Our DFT code, r²SCAN single point, 47 runs: from 10 s (16 atoms, 128 k-points) to 58 s (32 atoms, 64 k-points) on 16 vCPUs, summing to 24 min.", "Our DFT code, r²SCAN DFPT permittivity and Born charges with their ground state (8 atoms, 192 k-points, further k-points of its own for the field's response): 14 s on 16 vCPUs (AMD EPYC).", "phonopy, phonon spectrum and thermal properties from given force constants (8 atoms): 2 s on 4 vCPUs (AMD EPYC).", "phonopy, phonon density of states from given force constants (8 atoms): 2 s on 4 vCPUs (AMD EPYC).", "Together these used 7.0 vCPU-hours."]}}